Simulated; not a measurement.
{"formula": "WSi2", "space_group": "I4/mmm", "property": "the elastic constants, and the bulk, shear and Young's moduli", "method": {"name": "small strains, starting from the crystal as relaxed in r²SCAN+D4", "program": "our DFT code", "run_in": "r²SCAN+D4", "as_run": ["Our DFT code strained the relaxed crystal, in r²SCAN+D4."], "in_general": "The cell is strained slightly along each independent direction, its atoms are relaxed, and the elastic constants are read from the stresses, in the ground state's own method and magnetic order. The moduli are Hill's means for a dense polycrystal at 0 K. They say how a perfect crystal gives at first, and nothing of when it yields or breaks. Our DFT code, VASP or ABINIT gives the forces and stresses, and our own scripts fit the constants to them. Outside our DFT code they also relax the atoms, and they correct VASP's stress for its cutoff."}, "notes": ["Our DFT code strained the relaxed crystal, in r²SCAN+D4."], "structure": {"cell": {"a": 3.202, "c": 7.786}, "sites": [["W", "2a", 0, 0, 0], ["Si", "4e", 0, 0, 0.3348]], "relaxed_in": "r²SCAN+D4", "starting_structure": "a measured one from the Crystallography Open Database"}, "values": {"bulk_modulus_in_GPa": 240, "shear_modulus_in_GPa": 213, "Young's_modulus_in_GPa": 493}, "notes_on_the_results": {"notes": ["Elastic constants in GPa (atoms relaxed under strains of about 2%, x along a and y in the plane of a and b): C₁₁ = 460, C₁₂ = 124, C₁₃ = 102, C₃₃ = 599, C₄₄ = 225, C₆₆ = 223.", "A polycrystal, by Hill's mean: bulk modulus 240 GPa, shear modulus 213 GPa, Young's modulus 493 GPa, Poisson's ratio 0.16.", "A scan of these strained cells with the program dftd4 found no sharp step in D4."]}, "run_times": {"this_calculation": ["Our DFT code, r²SCAN+D4 relaxation in a fixed cell for the elastic constants, 5 runs (3 atoms, 23×23×23 k-mesh): from 11 s (2 steps) to 47 s (3 steps) on 16 vCPUs, summing to 2.2 min.", "dftd4, D4 dispersion coefficients under strain (3 atoms): 1 s on 4 vCPUs (AMD EPYC).", "Together these used 35 vCPU-minutes."]}}